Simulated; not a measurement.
{"material": "Ru(0001) on KBr(001) (rock salt structure)", "family": "metal films on oxides and halides", "design": {"metal": "Ru(0001)", "substrate": "KBr(001)"}, "interface": "Ru(0001) on KBr(001) (rock salt structure)", "metal_structure": "hcp", "model": "A clean film on a clean face, at 0 K. It is strained to a common cell with at least six of its atoms to a layer, and never to a smaller one or a multiple of that, even where the two lattices match, so it usually meets the face at many different sites. The work of adhesion is the work to part them, or twice the metal's surface energy if that is less. The contact angle follows from it by the Young–Dupré equation.", "method": "r²SCAN+rVV10 with PAW at 450 eV, in the DFT code. The learned potential PET-MAD searched for the face's reconstruction and the film's placing, and DFT relaxed the lowest that it found, with the ceramic's lower half held and the film's outer layers rigid. There is no dipole correction. Each material's crystal and surface energy, and an insulator's band edges, were calculated once beforehand, and aren't among this design's timed runs.", "check_against_measurements": {"summary": "The work of adhesion was compared with published wetting, mostly read at second hand (Harding 1970, Ogino 1973, Li 1992, Gladkikh 2015, and others). Nearly all is of liquid drops, whose works were divided by 0.78, the median ratio of the liquids' measured tensions to the calculated surface energies. On 46 pairs, changes were 0.73 J/m² off, against 0.84 for predicting none, but changes of substrate alone were no better than predicting none, and Fe, Co and Ni on silica came out about 1 J/m² too low. So the least change is supported only for a change of metal. A single contact angle, fitted to all pairs, does better, at 0.60. Pairs that reacted in the laboratory were left out, though some are allowed here, such as Ti on MgO. The angle was not scored, and the height and the barrier are unchecked. Three pairs that were found later, on Y₂O₃ and BaTiO₃, were missed by 0.4 to 0.6 J/m², and leave those figures nearly as they are. Only 16 of the listed crystals were compared, so the rest are unchecked, as are films of Sb, Bi and compounds.", "properties": {"work of adhesion": {"bar": "missed, with an error in a change of 0.73 J/m² where at most 0.45 was allowed, and 73% of signs right where 80% were needed", "least_change_taken_as_resolved": "0.8 J/m²"}}, "failed": {"a work of adhesion's change between two substrates": "an error in a change of 0.68 J/m², against a bar of 0.45 and 0.60 for predicting no change"}}, "work_of_adhesion_J_per_m2": 0.54, "work_to_part_J_per_m2": 0.54, "work_to_part_before_sides_relax_J_per_m2": 0.59, "work_to_part_by_PET_MAD_J_per_m2": 0.3, "given_back_as_sides_relax_J_per_m2": {"film": 0.03, "ceramic": 0.02}, "contact_angle_degrees": 147, "metal_surface_energy_J_per_m2": 3.24, "ceramic_surface_energy_mean_of_both_faces_J_per_m2": 0.19, "first_layer_above_highest_ceramic_atom_angstrom": 2.87, "first_layer_to_nearest_ceramic_atom": {"Ru–Br": {"least_angstrom": 2.83, "mean_angstrom": 3.62, "film_atoms": 10, "film_atoms_near_the_least": 2, "near_means_within_angstrom": 0.35}, "Ru–K": {"least_angstrom": 3.26, "mean_angstrom": 3.81, "film_atoms": 10, "film_atoms_near_the_least": 4, "near_means_within_angstrom": 0.35}}, "in_the_top_angstrom_of_a_cell_of_the_bare_face": "1 Br and 1 K", "area_angstrom2": 64.1, "film_principal_strains": [0.0288, -0.01], "angle_as_laid_between_film_shortest_in_plane_bond_and_face_shortest_repeat_degrees": 0.0, "k_mesh": [6, 2, 1], "electron_barrier_with_HSE06_edges_eV": 2.0, "ceramic_HSE06_gap_on_its_mesh_eV": 5.69, "barrier_range_over_the_middle_atoms_eV": 0.32, "barrier_definition": "The bulk's HSE06 conduction edge, lined up on the electrostatic potential at the slab's middle atoms, less the slab's r²SCAN+rVV10 Fermi level. The range is the span of those atoms' line-ups. That span is between single sites of a thin, relaxed slab, and isn't the mean's error. In 173 test designs the innermost atoms alone moved the mean by at most about 0.25 eV.", "bulk_HSE06_and_r2SCAN_edges_seconds_on_16_CPUs": 6, "crystals": ["KBr is indexed in Fm-3m, with a = 6.537 Å, as DFT relaxed it. It started from the Crystallography Open Database's entry 9008650, which PET-MAD relaxed first."], "structure_relaxed_by_PET_MAD": {"cell_angstrom": [[4.622, 0.0, 0.0], [0.0, 13.866, 0.0], [0.0, 0.0, 27.091]], "elements": ["Br", "Br", "Br", "K", "K", "K", "Br", "Br", "Br", "K", "K", "K", "Br", "Br", "Br", "K", "K", "K", "Ru", "Ru", "Ru", "Ru", "Ru", "Ru", "Ru", "Ru", "Ru", "Ru", "Ru", "Ru", "Ru", "Ru", "Ru", "Ru", "Ru", "Ru", "Ru", "Ru", "Ru", "Ru", "Ru", "Ru", "Ru", "Ru", "Ru", "Ru", "Ru", "Ru", "Ru", "Ru", "Ru", "Ru", "Ru", "Ru", "Ru", "Ru", "Ru", "Ru"], "positions_angstrom": [[2.312, 2.307, 5.5], [2.312, 6.929, 5.5], [2.312, 11.551, 5.5], [0.002, 13.861, 5.517], [0.002, 4.617, 5.517], [0.002, 9.239, 5.517], [0.0, 0.0, 8.8], [0.0, 4.622, 8.8], [0.0, 9.244, 8.8], [2.311, 2.311, 8.8], [2.311, 6.933, 8.8], [2.311, 11.555, 8.8], [2.292, 2.409, 12.427], [2.283, 6.925, 11.954], [2.293, 11.46, 12.427], [-0.021, -0.009, 12.129], [-0.024, 4.7, 12.099], [-0.024, 9.15, 12.099], [4.6, 1.397, 15.276], [6.921, 0.038, 15.27], [4.606, 4.235, 15.281], [6.906, 2.796, 15.161], [4.598, 6.973, 15.272], [6.915, 5.604, 15.251], [4.605, 9.709, 15.28], [6.915, 8.339, 15.253], [4.6, 12.549, 15.278], [6.906, 11.143, 15.159], [5.364, 2.814, 17.302], [7.657, 1.445, 17.302], [5.355, 5.589, 17.324], [7.649, 4.189, 17.288], [5.354, 8.358, 17.325], [7.664, 6.972, 17.319], [5.363, 11.132, 17.302], [7.65, 9.758, 17.289], [5.349, 0.04, 17.33], [7.656, 12.501, 17.301], [4.595, 1.427, 19.463], [6.906, 0.04, 19.463], [4.595, 4.2, 19.463], [6.906, 2.814, 19.463], [4.595, 6.974, 19.463], [6.906, 5.587, 19.463], [4.595, 9.747, 19.463], [6.906, 8.36, 19.463], [4.595, 12.52, 19.463], [6.906, 11.134, 19.463], [5.365, 2.814, 21.591], [7.676, 1.427, 21.591], [5.365, 5.587, 21.591], [7.676, 4.2, 21.591], [5.365, 8.36, 21.591], [7.676, 6.974, 21.591], [5.365, 11.134, 21.591], [7.676, 9.747, 21.591], [5.365, 0.04, 21.591], [7.676, 12.52, 21.591]]}, "structure_relaxed_by_DFT": {"cell_angstrom": [[4.622, 0.0, 0.0], [0.0, 13.866, 0.0], [0.0, 0.0, 27.091]], "elements": ["Br", "Br", "Br", "K", "K", "K", "Br", "Br", "Br", "K", "K", "K", "Br", "Br", "Br", "K", "K", "K", "Ru", "Ru", "Ru", "Ru", "Ru", "Ru", "Ru", "Ru", "Ru", "Ru", "Ru", "Ru", "Ru", "Ru", "Ru", "Ru", "Ru", "Ru", "Ru", "Ru", "Ru", "Ru", "Ru", "Ru", "Ru", "Ru", "Ru", "Ru", "Ru", "Ru", "Ru", "Ru", "Ru", "Ru", "Ru", "Ru", "Ru", "Ru", "Ru", "Ru"], "positions_angstrom": [[2.312, 2.307, 5.5], [2.312, 6.929, 5.5], [2.312, 11.551, 5.5], [0.002, 13.861, 5.517], [0.002, 4.617, 5.517], [0.002, 9.239, 5.517], [0.0, 0.0, 8.8], [0.0, 4.622, 8.8], [0.0, 9.244, 8.8], [2.311, 2.311, 8.8], [2.311, 6.933, 8.8], [2.311, 11.555, 8.8], [2.3, 2.36, 12.378], [2.295, 6.925, 12.049], [2.302, 11.505, 12.377], [-0.009, -0.002, 12.061], [-0.014, 4.668, 12.056], [-0.012, 9.188, 12.052], [4.595, 1.403, 15.28], [6.915, 0.037, 15.262], [4.598, 4.221, 15.284], [6.896, 2.798, 15.182], [4.594, 6.972, 15.268], [6.906, 5.6, 15.239], [4.598, 9.721, 15.283], [6.906, 8.343, 15.242], [4.595, 12.54, 15.281], [6.895, 11.142, 15.181], [5.343, 2.817, 17.304], [7.653, 1.425, 17.284], [5.344, 5.579, 17.302], [7.649, 4.199, 17.273], [5.343, 8.362, 17.302], [7.654, 6.971, 17.289], [5.342, 11.126, 17.305], [7.65, 9.742, 17.275], [5.343, 0.038, 17.302], [7.652, 12.516, 17.283], [4.596, 1.425, 19.408], [6.907, 0.038, 19.408], [4.596, 4.198, 19.408], [6.907, 2.811, 19.408], [4.596, 6.971, 19.408], [6.907, 5.584, 19.408], [4.596, 9.744, 19.408], [6.907, 8.358, 19.408], [4.596, 12.518, 19.408], [6.907, 11.131, 19.408], [5.366, 2.811, 21.536], [7.677, 1.425, 21.536], [5.366, 5.584, 21.536], [7.677, 4.198, 21.536], [5.366, 8.358, 21.536], [7.677, 6.971, 21.536], [5.366, 11.131, 21.536], [7.677, 9.744, 21.536], [5.366, 0.038, 21.536], [7.677, 12.518, 21.536]]}, "notes_on_the_results": {"warnings": ["The ceramic's top, from which the height is taken, is at its highest Br, and 0.30 Å above the bare face's. Of the atoms in its outer 1 Å, 2 of 3 Br have risen by 0.30 Å. The rest have kept their heights within 0.1 Å.", "The ceramic itself would cleave for less than the work of adhesion, at 0.37 J/m²."]}, "run_times": ["search of a film's placings with PET-MAD (58 atoms): 88 s on 16 vCPUs (AMD EPYC).", "r²SCAN+rVV10 relaxation of a slab, 5 runs (18 to 58 atoms): 14 to 93 s each on 16 vCPUs (AMD EPYC).", "r²SCAN+rVV10 levels of a slab (58 atoms): 37 s on 16 vCPUs (AMD EPYC)."]}